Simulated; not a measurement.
{"formula": "GdAlO3", "space_group": "Pnma", "property": "surface energy and band edges", "of": {"face": "(0 0 1)", "termination": "2 O, with O at 0.74 Å beneath it as cut"}, "method": {"name": "r²SCAN on a slab, with HSE06 for the band edges that are marked so", "program": "dft", "known_error": "Magnets with a gap are untested, and on ten faces of other crystals ionisation energies were on average 0.8 eV too low in r²SCAN and 0.4 eV off in HSE06, and up to 1.7 and 1.1 too low."}, "notes": ["The slab was started in the crystal's magnetic order, and no other was tried at the face.", "The band edges are the crystal's own, and leave out the face's states in the gap.", "The moments are sizes, for each element's outermost atoms, however deep those lie. Each is within a sphere whose radius is about 0.4 of its atom's shortest bond, so a change in that bond at the face changes the value by that alone.", "The cut breaks 15.2 Gd–O (2.30 to 2.50 Å) and 10.1 Al–O (1.90 Å) bonds per nm², besides 5.1 Gd–O (2.98 Å) contacts, for the two new faces together.", "The slab's atoms weren't shaken in DFT, so any distortion that orders the orbitals at the face may have been missed. In our tests with a U on six faces whose ions have a choice of orbitals, shaking lowered two surface energies, by 12 and 23%.", "The slab is bare and stoichiometric. A learned potential (PET-OMat, with Tb for Gd) chose its cut and starting positions, from which r²SCAN relaxed it, with its middle held. A reconstruction may have been missed.", "The remaining notes are on the crystal's structure and ground state.", "The gap in r²SCAN is typically 20 to 30% too narrow, by our tests.", "r²SCAN can choose the wrong magnetic order, or give one to a crystal that really has none."], "values": {"surface_energy_J_per_m2": 1.76, "ionisation_energy_eV": 6.75, "electron_affinity_eV": 1.93, "ionisation_energy_hse06_eV": 7.46, "electron_affinity_hse06_eV": 0.63, "gap_at_face_eV": 3.9, "filled_surface_states_above_valence_top_eV": 0.45, "empty_surface_states_below_conduction_bottom_eV": 0.47, "tensile_surface_stress_averaged_over_directions_N_per_m": 3.5, "outer_atoms_move_out_from_slab_middle_A": {"O": -0.21}, "moment_within_spheres_of_topmost_atoms_μB": {"Gd": 6.83}, "their_moment_within_spheres_in_the_crystal_μB": {"Gd": 6.86}}, "structure": {"cell": {"a": 5.307, "b": 7.444, "c": 5.247}, "sites": [["Gd", "4c", 0.0397, 0.25, 0.491], ["Al", "4a", 0, 0, 0], ["O", "4c", 0.4849, 0.25, 0.5742], ["O", "8d", 0.2147, 0.5394, 0.7152]], "relaxed_in": "r²SCAN", "starting_structure": "a measured one from the Crystallography Open Database", "slab": {"atoms": 60, "thickness_A": 15.7, "surface_cell": {"a": 5.31, "b": 7.44, "gamma": 90.0}}}, "ground_state": {"method": "r²SCAN", "program": "dft", "energy_above_hull_meV_per_atom": 0, "magnetic_order": "antiferromagnetic"}, "run_times": {"this_property": ["The learned potential PET-OMat, first guess at the structure, which DFT may not use (20 atoms): 8 s on 4 vCPUs (Intel Xeon).", "The learned potential PET-OMat, screening and relaxations of candidate slabs, 5 runs: from 51 s (at most 96 atoms, 1 face) to 5.7 min (at most 96 atoms, 10 faces) on 16 vCPUs, summing to 15 min.", "r²SCAN relaxation in a fixed cell, 6 runs (spin-polarised, cell with vacuum): from 2.5 min (40 atoms, 12 k-points, 7 steps) to 1.7 h (80 atoms, 9 k-points, 26 steps) on 16 vCPUs, summing to 3.3 h.", "r²SCAN single point, 12 runs (spin-polarised): from 54 s (40 atoms, 12 k-points, cell with vacuum) to 3.2 h (60 atoms, 121 k-points, cell with vacuum) on 16 vCPUs, summing to 4.0 h.", "r²SCAN single point, 4 runs (spin-polarised): from 69 s (20 atoms, 60 k-points) to 2.8 min (40 atoms, 6 k-points, cell with vacuum) on 4 vCPUs (Intel Xeon), summing to 6.7 min.", "r²SCAN single point with band energies, 3 runs (spin-polarised, cell with vacuum): from 4.0 min (60 atoms, 12 k-points, bands at 22 k-points) to 61 min (120 atoms, 9 k-points, bands at 20 k-points) on 16 vCPUs, summing to 76 min.", "r²SCAN single point with band energies, 2 runs (20 atoms, bands at 1 k-point, spin-polarised): 49 s (24 k-points) and 58 s (32 k-points) on 4 vCPUs (Intel Xeon).", "HSE06 single point with band energies (20 atoms, 24 k-points, bands at 4 k-points, spin-polarised): 2.6 min on 16 vCPUs (AMD EPYC).", "HSE06 single point, 2 runs (40 atoms, 6 k-points, spin-polarised, cell with vacuum): 12 to 23 min each on 16 vCPUs.", "HSE06 single point (80 atoms, 4 k-points, spin-polarised, cell with vacuum): 79 min on 32 vCPUs (Intel Xeon).", "Together these used 193 vCPU-hours.", "These runs were for 4 cuts of its faces together."]}}